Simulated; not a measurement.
{"formula": "Ba3InAs3", "space_group": "Cmce", "property": "Bader charges", "method": {"name": "r²SCAN+rVV10, with Bader's analysis of the density", "program": "our DFT code", "known_error": "In our tests on over 100 crystals, our DFT code's and VASP's mean charges of an element differed by 0.01 e in the median, and by about 0.3 e at most, in perchlorates, where our DFT code's match a calculation with all the electrons."}, "notes": ["Sites are numbered by element in the order of the structure's list, and are given only where an element's atoms differ by 0.05 e or more.", "A Bader charge is not an oxidation state: in a salt it's usually smaller, and in an alloy it also counts how the atoms share the space.", "Our own script averages the atoms' charges, and gives any maximum of the density on a bond between two like atoms of a non-metal or metalloid to those atoms."], "caution": "The crystal's structure or ground state is in some doubt; see the notes after the results.", "structure": {"cell": {"a": 20.324, "b": 6.994, "c": 13.479}, "sites": [["Ba", "8f", 0, 0.1748, 0.15], ["Ba", "16g", 0.1767, 0.1857, 0.8691], ["In", "8d", 0.4134, 0, 0], ["As", "8f", 0, 0.2141, 0.3968], ["As", "16g", 0.1602, 0.2085, 0.6225]], "relaxed_in": "r²SCAN+rVV10", "starting_structure": "a guess, made by putting other elements into another crystal's structure, and relaxing or resizing it with learned potentials"}, "values": {"mean_charges_e": {"Ba": 1.33, "In": 0.57, "As": -1.52}, "charges_of_unlike_sites_e": {"As1": -1.4, "As2": -1.58}, "mean_basin_volumes_Å3": {"Ba": 30.3, "In": 20.5, "As": 42.7}}, "ground_state": {"method": "r²SCAN+rVV10", "program": "our DFT code", "energy_above_hull_meV_per_atom": 22, "magnetic_order": "none"}, "notes_on_the_results": {"notes": ["The remaining notes are on the crystal's structure and ground state.", "The crystal lies 22 meV per atom above another structure of this formula, a measured one (COD 8103915) in space group Pnma.", "At its size, the gap in r²SCAN+rVV10 is typically 20 to 40% too narrow, by our tests, and can be under half the real one."]}, "run_times": {"this_property": ["Our DFT code, r²SCAN+rVV10 single point with Bader charges (28 atoms, 48 k-points): 62 s on 16 vCPUs (Intel Xeon)."]}}